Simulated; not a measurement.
{"formula": "Ca2Ge7O16", "space_group": "P-4b2", "property": "band gap under pressure", "method": {"name": "r²SCAN, from cells of slightly less and more volume with the shape and atoms relaxed, at 0 K", "program": "dft", "known_error": "In our tests of r²SCAN on nine mostly stiff crystals without moments, the gap's dE/d ln V was on average 1.0 eV from the measured one and its dE/dP 7 meV per GPa, though a soft crystal's error per GPa can be many times that."}, "notes": ["The remaining notes are on the crystal's structure and ground state.", "The gap in r²SCAN is typically 20 to 30% too narrow, by our tests."], "values": {"gap_slope_with_pressure_meV_per_GPa": 55.0, "gap_slope_with_log_volume_eV": -6.82, "least_direct_gap_slope_with_log_volume_eV": -6.61, "hydrostatic_bulk_modulus_GPa": 124}, "structure": {"cell": {"a": 11.372, "c": 4.651}, "sites": [["Ca", "4g", 0.1648, 0.6648, 0], ["Ge", "2d", 0, 0.5, 0.5], ["Ge", "4g", 0.3664, 0.8664, 0], ["Ge", "8i", 0.0666, 0.1875, 0.4904], ["O", "8i", 0.001, 0.3833, 0.2519], ["O", "8i", 0.0279, 0.2805, 0.7759], ["O", "8i", 0.0678, 0.8598, 0.3387], ["O", "8i", 0.1698, 0.2343, 0.2312]], "relaxed_in": "r²SCAN", "starting_structure": "a measured one from the Crystallography Open Database"}, "ground_state": {"method": "r²SCAN", "program": "dft", "energy_above_hull_meV_per_atom": 2, "band_gap_eV": 3.85, "magnetic_order": "none"}, "notes_on_the_results": {"notes": ["With 2% less and more volume (steps of 0.02 in ln V), and the shape and atoms relaxed, the pressure changes by +2.58 and −2.38 GPa, which is a bulk modulus of 124 GPa. Each 1% of volume changes a by 0.37% and c by 0.26%.", "The r²SCAN gap changes by +135 meV when squeezed and by −138 meV when stretched, so dE/d ln V is −6.82 eV and dE/dP is 55.0 meV per GPa.", "The least direct gap changes by +131 meV when squeezed and by −133 meV when stretched, so its dE/d ln V is −6.61 eV and its dE/dP is 53.3 meV per GPa."]}, "run_times": {"this_property": ["r²SCAN relaxation in a fixed cell, 5 runs (50 atoms, 72 k-points): from 72 s (1 step) to 4.5 min (6 steps) on 16 vCPUs, summing to 12 min.", "r²SCAN single point with band energies, 3 runs (50 atoms, 16 k-points, bands at 13 k-points): 23 to 52 s each on 16 vCPUs (AMD EPYC), summing to 1.9 min.", "Together these used 3.8 vCPU-hours."]}}